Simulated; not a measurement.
{"formula": "CdZn3Se4", "space_group": "P-43m", "property": "infrared spectrum", "method": {"name": "r²SCAN, from the harmonic vibrations at Γ and the Born charges", "program": "dft", "known_error": "In our tests of r²SCAN on 200 measured infrared and Raman lines of 41 crystals, half of the frequencies were within 1.6% and nine in ten within 7%, soft ones worst, but no intensity was compared with a measurement."}, "notes": ["By symmetry, the optical modes are A1 + E, seen in Raman spectra alone; 4T2, seen in both Raman and infrared spectra; and 2T1, seen in neither.", "Only a few kinds of bond are examined in naming a mode's motion, so it may also stretch others.", "The lines are at their harmonic, transverse frequencies. Stability away from Γ wasn't calculated. Intensities are areas, averaged over directions and for a mole of the formula as it's written. A relative one has the largest as 100, and is null where symmetry forbids the line. Only the main shares of the kinetic energy are given.", "The remaining notes are on the crystal's structure and ground state.", "The gap in r²SCAN is typically 20 to 30% too narrow, by our tests."], "caution": "The crystal's structure or ground state is in some doubt; see the notes after the results.", "values": {"infrared_active_lines": 4, "strongest_line_cm-1": 194, "its_intensity_km_per_mol": 936, "total_intensity_km_per_mol": 1379, "highest_polar_longitudinal_frequency_cm-1": 237, "lines": [{"frequency_cm-1": 56, "symmetry": "T2", "relative_intensity": 0, "raman_active": true, "kinetic_energy": "Cd 41%, Se 33%, Zn 26%"}, {"frequency_cm-1": 70, "symmetry": "T1", "relative_intensity": null, "raman_active": false, "kinetic_energy": "Zn 65%, Se 35%"}, {"frequency_cm-1": 180, "symmetry": "T2", "relative_intensity": 30, "raman_active": true, "kinetic_energy": "Zn 42%, Cd 35%, Se 23%", "motion": "stretches Cd–Se"}, {"frequency_cm-1": 186, "symmetry": "E", "relative_intensity": null, "raman_active": true, "kinetic_energy": "Se 100%"}, {"frequency_cm-1": 194, "symmetry": "A1", "relative_intensity": null, "raman_active": true, "kinetic_energy": "Se 100%", "motion": "stretches Cd–Se"}, {"frequency_cm-1": 194, "symmetry": "T2", "relative_intensity": 100, "raman_active": true, "kinetic_energy": "Zn 65%, Se 34%", "motion": "stretches Zn–Se"}, {"frequency_cm-1": 195, "symmetry": "T1", "relative_intensity": null, "raman_active": false, "kinetic_energy": "Se 65%, Zn 35%", "motion": "stretches Zn–Se"}, {"frequency_cm-1": 206, "symmetry": "T2", "relative_intensity": 17, "raman_active": true, "kinetic_energy": "Se 59%, Zn 36%", "motion": "stretches Zn–Se"}]}, "structure": {"cell": {"a": 5.783}, "sites": [["Cd", "1a", 0, 0, 0], ["Zn", "3c", 0, 0.5, 0.5], ["Se", "4e", 0.2615, 0.2615, 0.2615]], "relaxed_in": "r²SCAN", "starting_structure": "a calculated one from the Materials Project"}, "ground_state": {"method": "r²SCAN", "program": "dft", "energy_above_hull_meV_per_atom": 14, "magnetic_order": "none"}, "notes_on_the_results": {"notes": ["The Born charges, as means over directions and each element's atoms, are 2.18 for Cd, 2.09 for Zn and −2.12 for Se. A flat surface's strongest phonon polariton, at which the permittivity is −1, lies at 232 cm⁻¹.", "The remaining notes are on the crystal's structure and ground state.", "Learned potentials relaxed some other structures of this formula and put them higher, and DFT didn't calculate them, so one may still be lower."]}, "run_times": {"this_property": ["r²SCAN DFPT Γ-point phonons, permittivity and Born charges with their ground state (8 atoms, 5×5×5 k-mesh, 7×7×7 k-mesh for the density and further k-points of its own for the field's response): 54 s on 16 vCPUs (Intel Xeon)."]}}